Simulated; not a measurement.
{"formula": "Sr4IrGa", "space_group": "C2/c", "property": "electric field gradients and quadrupole couplings", "method": {"name": "r²SCAN", "program": "dft", "known_error": "These runs use's own PAW data, which differ from the ground state's."}, "notes": ["The gradients are for atoms at rest. Vzz is the tensor's principal value of largest size. A coupling is the size of eQVzz/h, for the isotope's tabulated quadrupole moment Q (Stone, IAEA, INDC(NDS)-0833, 2021). A site's number counts its element's sites in the structure's order.", "Spin–orbit coupling is left out, which can move the gradients at and beside Ir. In our tests it moved some heavy elements' by next to nothing, and Bi's in Bi₂Se₃ by over half."], "caution": "Some of these results are doubtful; see the notes after them.", "structure": {"cell": {"a": 8.977, "b": 14.004, "c": 6.723, "beta": 105.13}, "sites": [["Sr", "8f", 0.108, 0.1663, 0.0349], ["Sr", "8f", 0.2081, 0.4294, 0.4179], ["Ir", "4e", 0, 0.0012, 0.25], ["Ga", "4e", 0, 0.6367, 0.25]], "relaxed_in": "r²SCAN", "starting_structure": "a guess, made by putting other elements into a known structure and scaling its cell"}, "values": {"sites": {"Sr1": {"Vzz_1e21_V_per_m2": 5.21, "asymmetry": 0.98, "isotope": "87Sr", "quadrupole_coupling_size_MHz": 38.4, "highest_NQR_line_MHz": 5.87}, "Sr2": {"Vzz_1e21_V_per_m2": -4.34, "asymmetry": 0.41, "isotope": "87Sr", "quadrupole_coupling_size_MHz": 32.0, "highest_NQR_line_MHz": 5.26}, "Ir": {"Vzz_1e21_V_per_m2": -26.3, "asymmetry": 0.17, "Vzz_axis": "along c (towards a neighbouring Ir)", "isotope": "191Ir", "quadrupole_coupling_size_MHz": 519, "highest_NQR_line_MHz": 261}, "Ga": {"Vzz_1e21_V_per_m2": 4.05, "asymmetry": 0.34, "isotope": "69Ga", "quadrupole_coupling_size_MHz": 16.7, "highest_NQR_line_MHz": 8.52}}}, "ground_state": {"method": "r²SCAN", "program": "dft", "energy_above_hull_meV_per_atom": 92, "magnetic_order": "none"}, "notes_on_the_results": {"notes": ["By Löwdin's projections in the DFT code, Ir's d orbitals hold 8.32 electrons, and dxy + dx²−y² − (dxz + dyz)/2 − dz² is +0.12, with z along the axis of Vzz. These counts move charge from anions to cations, so they compare only between sites with like neighbours, and to about 0.03 electron. A positive imbalance makes Vzz more positive, but uneven p orbitals, which aren't counted, often outweigh it.", "The gradient at Ir is less sure than the known error says.", "At Sr1, Sr2 and Ga, a coarser mesh of k-points may change the gradient by up to a quarter, or by 0.04 × 10²¹ V/m² where it is small.", "Where the asymmetry is near 1, Vzz's sign and axis say little."]}, "run_times": {"this_property": ["r²SCAN single point with electric field gradients (12 atoms, 480 k-points): 1.7 min on 4 vCPUs (Intel Xeon).", "r²SCAN single point with electric field gradients on a coarser k-mesh as a check (12 atoms, 252 k-points): 2.9 min on 4 vCPUs (Intel Xeon).", "r²SCAN single point (12 atoms, 252 k-points): 22 s on 16 vCPUs (AMD EPYC).", "Together these used 24 vCPU-minutes."]}}